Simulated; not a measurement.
{"formula": "C9H6CrO3", "space_group": "P2_1/m", "property": "spin–orbit splittings at the band edges", "method": {"name": "r²SCAN with spin–orbit coupling", "program": "dft", "known_error": "In our tests on 11 semiconductors with no atom heavier than tellurium, r²SCAN's split-off energies were typically 5% under the measured ones (in Carrier and Wei, arXiv:cond-mat/0403409), while its gaps are usually too narrow, and its spin splittings have had only one test against measurement (Sakano et al., arXiv:1205.3005)."}, "notes": ["The bands, and so the gap, were made self-consistent with spin–orbit coupling, with no atom moved.", "The crystal has an inversion, which with time reversal keeps every level twofold, so no band's spins are split.", "Coordinates of k are in the reciprocal axes of the conventional cell.", "The remaining notes are on the crystal's structure and ground state.", "In a crystal of molecules, the gap in r²SCAN+rVV10 was typically 35 to 45% narrower than by G₀W₀ in our tests."], "values": {"r²SCAN_gap_without_the_coupling_eV": 3.34, "r²SCAN_gap_with_the_coupling_eV": 3.34, "valence_top_at": "zone-boundary point k = (0, 0, 0.5)", "conduction_bottom_at": "zone-boundary point k = (0.5, 0, 0)", "valence_spin_splitting_meV": 0, "valence_spin_splitting_coefficient_α_eV_Å": 0, "conduction_spin_splitting_meV": 0, "conduction_spin_splitting_coefficient_α_eV_Å": 0}, "structure": {"cell": {"a": 5.878, "b": 10.782, "c": 6.422, "beta": 99.8}, "sites": [["Cr", "2e", 0.1669, 0.25, 0.4828], ["H", "4f", 0.1074, 0.0187, 0.7316], ["H", "4f", 0.2559, 0.6345, 0.3968], ["H", "4f", 0.4698, 0.1351, 0.8642], ["C", "2e", 0.944, 0.25, 0.2491], ["C", "4f", 0.099, 0.6843, 0.3358], ["C", "4f", 0.1053, 0.1192, 0.7369], ["C", "4f", 0.3115, 0.1851, 0.8108], ["C", "4f", 0.3252, 0.1347, 0.3592], ["O", "2e", 0.7957, 0.25, 0.1048], ["O", "4f", 0.4275, 0.0631, 0.2759]], "relaxed_in": "r²SCAN+rVV10", "starting_structure": "a measured one from the Crystallography Open Database"}, "ground_state": {"method": "r²SCAN+rVV10", "program": "dft", "energy_above_hull_meV_per_atom": 354, "magnetic_order": "none"}, "notes_on_the_results": {"notes": ["Without the coupling, neither edge is a threefold level that lies clear of the other bands, so no split-off energy is given."]}, "run_times": {"this_property": ["r²SCAN single point, 2 runs (38 atoms): 7 s (36 k-points) and 11 s (108 k-points) on 16 vCPUs (AMD EPYC).", "r²SCAN single point with band energies, 2 runs (38 atoms, 36 k-points): 8 s (bands at 38 k-points) and 16 s (bands at 87 k-points) on 16 vCPUs (AMD EPYC).", "r²SCAN+SOC single point with band energies (38 atoms, 36 k-points, with a search for the band edges over many further k-points): 17 s on 16 vCPUs (AMD EPYC).", "Together these used 16 vCPU-minutes."]}}